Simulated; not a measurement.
{"formula": "LuYO3", "space_group": "P6_3/mmc", "property": "orbital make-up of the electronic states", "method": {"name": "r²SCAN, with Löwdin's projections of the states", "program": "our DFT code", "known_error": "In our tests on 61 crystals, our DFT code and VASP agreed within 0.05 eV on a centre and 1 point on a share nine times in ten, but another choice of orbitals often changes a share by 10 to 60% of itself, and typically moves a centre by 0.1 eV, or by 0.3 for an early metal's d and 0.7 for a metal's p."}, "notes": ["Our DFT code projects the states on free atoms' orbitals, made orthogonal by Löwdin's method, and our own script averages over energy, so counts and shares are approximate.", "A shell's centre is the mean energy of the middle 80% of its filled states, over all its element's atoms, and its marks are the means around their 10% and 90% points. Its count includes its share of the bonds, so a formally empty shell has one too.", "What a shell has below the lowest energy that is counted, as in the 2s bands of N, O and F, is left out, so its count can be short.", "Energies are from the valence-band top, and states are counted down to −12 eV. A shell may have gaps between its marks, so its centre is a mean and needn't be a level. Weight in a distant band can pull a mark far out, and the centre too.", "The shares of the highest filled and the lowest empty state are means over any states that are degenerate with them. Those within 0.3 eV can differ, since a flatter band nearby can outweigh that state.", "The d shells of Lu and Y are wide enough to take in part of the neighbours' states, so their weight in the filled states can be too high.", "r²SCAN puts Lu's filled 4f levels too high, so their centre is too shallow, and their share of the highest filled states can be too high.", "These states are calculated without spin–orbit coupling, which would split Lu 4f.", "The remaining notes are on the crystal's structure and ground state.", "The gap in r²SCAN is typically 20 to 30% too narrow, by our tests."], "caution": "Some of these results are doubtful; see the notes after them.", "structure": {"cell": {"a": 3.648, "c": 12.694}, "sites": [["Lu", "2c", "1/3", "2/3", 0.25], ["Y", "2a", 0, 0, 0], ["O", "2b", 0, 0, 0.25], ["O", "4f", "1/3", "2/3", 0.0782]], "relaxed_in": "r²SCAN", "starting_structure": "a calculated one from the Materials Project"}, "values": {"filled_shells": {"Lu 5d": {"electrons_per_atom": 1.3, "centre_eV": -2.91, "lower_mark_eV": -3.8, "upper_mark_eV": -1.4}, "Lu 4f": {"electrons_per_atom": 14.0, "centre_eV": -1.79, "lower_mark_eV": -2.3, "upper_mark_eV": -1.2}, "Y 4d": {"electrons_per_atom": 1.1, "centre_eV": -2.34, "lower_mark_eV": -3.3, "upper_mark_eV": -1.1}, "O 2p": {"electrons_per_atom": 4.9, "centre_eV": -2.05, "lower_mark_eV": -3.6, "upper_mark_eV": -0.6}}, "shares_within_0.3_eV_of_the_valence_band_top_percent": {"O 2p": 80, "Lu 4f": 16, "Y 4d": 1, "Lu 5d": 1, "the rest": 2}, "shares_within_0.3_eV_of_the_conduction_band_bottom_percent": {"Lu 5d": 18, "Y 4d": 4, "O 2p": 4, "Lu 4f": 1, "the rest": 73}, "shares_of_the_highest_filled_state_percent": {"O 2p": 81, "Lu 4f": 17, "the rest": 2}, "shares_of_the_lowest_empty_state_percent": {"Lu 5d": 8, "Y 4d": 4, "O 2p": 2, "Lu 4f": 1, "the rest": 86}}, "ground_state": {"method": "r²SCAN", "program": "our DFT code", "energy_above_hull_meV_per_atom": 75, "magnetic_order": "none"}, "notes_on_the_results": {"notes": ["The rest of the states lies in shells that aren't named, such as most elements' outer s, or in no orbital, as between the atoms. At the conduction-band bottom it is so large that the named shells are a poor description. Most metals' empty p shells aren't projected on, so their neighbours' counts and shares take in part of that weight.", "The remaining notes are on the crystal's structure and ground state.", "Another structure of this formula, one built by analogy with a form of TmYO₃, in space group C2, lies 73 meV per atom below the crystal."]}, "run_times": {"this_property": ["Our DFT code, r²SCAN single point with density of states (10 atoms, 192 k-points, 1,620-point k-mesh for the density of states): 8 s on 16 vCPUs (AMD EPYC)."]}}